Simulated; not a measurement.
{"formula": "In2VO5", "space_group": "Pna2_1", "property": "pair of antisites", "of": {"defect": "In and V on each other's sites", "charge": 0}, "method": {"name": "r²SCAN+U (U = 1 eV on V) supercell, relaxed in a fixed cell", "program": "dft", "known_error": "It wasn't checked against measurement; in our tests larger cells changed it by up to 0.52 eV, and may change it by more where the two atoms aren't neighbours or leave their sites."}, "notes": ["Those differ slightly, which adds to the error of any difference between the runs, and can by itself fail a check.", "Only the neutral defect was calculated, though in a crystal with a gap a charged one may cost less.", "An element's sites are numbered in the order in which the structure lists them.", "The remaining notes are on the crystal's structure and ground state.", "r²SCAN+U can choose the wrong magnetic order, or give one to a crystal that really has none.", "A U can give moments to a compound with one d electron that really has none, as it does the metal SrVO₃, and VO₂, whose ions really pair.", "With a U, an order of the d orbitals can distort a crystal far more than it really does."], "caution": "The crystal's structure or ground state is in some doubt; see the notes after the results.", "structure": {"cell": {"a": 7.264, "b": 14.917, "c": 3.458}, "sites": [["In", "4a", 0.1, 0.0836, 0], ["In", "4a", 0.1711, 0.7398, 0.0025], ["V", "4a", 0.1078, 0.423, 0.9766], ["O", "4a", 0.0621, 0.1758, 0.5017], ["O", "4a", 0.0686, 0.4531, 0.4974], ["O", "4a", 0.1269, 0.6499, 0.4986], ["O", "4a", 0.1554, 0.9944, 0.4991], ["O", "4a", 0.2395, 0.3224, 0.0089]], "relaxed_in": "r²SCAN+U (U = 1 eV on V)", "starting_structure": "a measured one from the Crystallography Open Database"}, "values": {"energy_to_exchange_two_nearby_atoms_eV": null}, "ground_state": {"method": "r²SCAN+U", "program": "dft", "energy_above_hull_meV_per_atom": 0, "magnetic_order": "ferromagnetic", "kind_of_order_is_decided_in_this_method": false}, "notes_on_the_results": {"notes": ["Its energy isn't settled. It changes how the orbitals are filled over 5.0 Å away, so the supercell has left the crystal's state. In a supercell of 128 atoms that repeats every 10.0 Å, the calculation gave 1.23 eV for the exchange of In2–V (3.65 Å). A lone swap's energy in this crystal may be very different, so nothing here counts as a value. A learned potential (PET-OMat) gave DFT its first guess.", "The remaining notes are on the crystal's structure and ground state.", "The crystal's relaxation began in space group Pnma with 32 atoms in the primitive cell, and didn't keep that symmetry.", "The magnetic order is undecided, since the lowest states are too close to rank with confidence.", "The gap depends on the order: in r²SCAN+U and on the same k-points, another state, with opposed spins and no net moment, has a gap that is 0.10 eV wider."]}, "run_times": {"this_property": ["The learned potential PET-OMat, relaxations of a supercell with an antisite pair (128 atoms, 6 defect positions): 3.5 min on 16 vCPUs (AMD EPYC).", "r²SCAN+U relaxation in a fixed cell, 9 runs (128 atoms, 8 k-points, spin-polarised): from 11 min (14 steps) to 21 min (27 steps) on 16 vCPUs (AMD EPYC), summing to 2.6 h.", "r²SCAN+U single point, 5 runs (spin-polarised): from 49 s (32 atoms, 128 k-points) to 3.9 min (128 atoms, 8 k-points) on 16 vCPUs (AMD EPYC), summing to 13 min.", "r²SCAN+U single point (32 atoms, 32 k-points, spin-polarised): 87 s on 4 vCPUs (AMD EPYC).", "r²SCAN+U single point, 6 runs (128 atoms, spin-polarised): from 2.5 min (8 k-points) to 8.6 min (32 k-points) on 16 vCPUs (AMD EPYC), summing to 27 min.", "r²SCAN+U single point (128 atoms, 8 k-points, spin-polarised): 19 min on 16 vCPUs (AMD EPYC).", "r²SCAN+U relaxation in a fixed cell (128 atoms, 8 k-points, spin-polarised, 13 steps): 8.2 min on 16 vCPUs (AMD EPYC).", "Together these used 60 vCPU-hours.", "Its runs, timed or not, include those on the perfect crystal."]}}